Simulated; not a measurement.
{"formula": "Li4Cr3Sn2V3O16", "space_group": "P1", "property": "relaxed structure and formation energy", "method": {"name": "r²SCAN+U (U = 1 eV on Cr and 1 eV on V)", "program": "dft", "known_error": "On oxides and halides with a U in our tests, it missed measured formation enthalpies by 0.03 eV per atom and volumes by 1% on average. Its competing phases and elements may have used any of our builds. Put on one zero, their energies agreed within 0.13 meV per atom in nine of ten, but about one magnetic run in fifty ended in another state."}, "notes": ["A learned potential took the relaxation's first steps, and DFT finished it. No distortion of lower symmetry was looked for, except any that an order of spins or orbitals brings, so the crystal may be unstable against one.", "The values with spin–orbit coupling rest on a further run, with no atom moved and the spins started along c. All the others leave it out.", "The hull is built from a list of measured and predicted phases of these elements, in the same method. Most of those were relaxed by a learned potential and then loosely by DFT, which in a few left the potential's cell as it was.", "The energies of the metals with a U, and of O₂, F₂ and Cl₂, each have a shift that is fitted to measured formation enthalpies.", "A label such as Li1 counts that element's sites, in the structure's order.", "Our list of phases has no other structure of this formula, so none was compared.", "The relaxed crystal is itself among the listed phases, one from the Materials Project.", "Its gap is called direct or indirect in the zone of the magnetic cell, which is twice as large as the crystal's primitive cell and folds its bands.", "In our tests on oxides, the gap in r²SCAN with a U missed measured ones by 0.5 eV on average, and was about as often too wide as too narrow.", "r²SCAN+U can choose the wrong magnetic order, or give one to a crystal that really has none."], "caution": "Some of these results are doubtful; see the notes after them.", "structure": {"cell": {"a": 5.83, "b": 5.876, "c": 9.65, "alpha": 89.8, "beta": 89.55, "gamma": 60.12}, "sites": [["Li", "1a", 0, 0, 0], ["Li", "1a", -0.0008, 1.0006, 0.502], ["Li", "1a", 0.343, 0.3315, 0.1004], ["Li", "1a", 0.6751, 0.6682, 0.5983], ["Cr", "1a", 0.1732, 0.1698, 0.7806], ["Cr", "1a", 0.3433, 0.8297, 0.2815], ["Cr", "1a", 0.8337, 0.34, 0.281], ["Sn", "1a", 0.3321, 0.3339, 0.5013], ["Sn", "1a", 0.6693, 0.6631, 0.003], ["V", "1a", 0.1761, 0.656, 0.783], ["V", "1a", 0.6565, 0.1766, 0.7753], ["V", "1a", 0.8326, 0.829, 0.2752], ["O", "1a", 0.0388, 0.4809, 0.6575], ["O", "1a", 0.1619, 0.6809, 0.396], ["O", "1a", 0.1616, 0.1586, 0.395], ["O", "1a", 0.3254, 0.8348, 0.8921], ["O", "1a", 0.3628, 0.3109, 0.8914], ["O", "1a", 0.4909, 0.0348, 0.6549], ["O", "1a", 0.4934, 0.4804, 0.6539], ["O", "1a", 0.5205, 0.5181, 0.1581], ["O", "1a", 0.5256, 0.9652, 0.1563], ["O", "1a", 0.6818, 0.6769, 0.3863], ["O", "1a", 0.6811, 0.1603, 0.3934], ["O", "1a", 0.8438, 0.3183, 0.8967], ["O", "1a", 0.8465, 0.8321, 0.8925], ["O", "1a", 0.9729, 0.521, 0.1569], ["O", "1a", 0.9898, 0.0099, 0.6884], ["O", "1a", 0.9981, 0.9934, 0.1869]], "relaxed_in": "r²SCAN+U (U = 1 eV on Cr and 1 eV on V)", "before_relaxation": {"source": "a calculated one from the Materials Project", "space_group": "P1", "cell": {"a": 5.948, "b": 5.99, "c": 9.772, "alpha": 89.8, "beta": 89.66, "gamma": 60.33}, "sites": [["Li", "1a", 0, 0, 0], ["Li", "1a", 0.0031, 0.9973, 0.5013], ["Li", "1a", 0.3422, 0.3338, 0.1003], ["Li", "1a", 0.6778, 0.666, 0.5991], ["Cr", "1a", 0.1721, 0.1694, 0.7807], ["Cr", "1a", 0.3444, 0.8293, 0.2807], ["Cr", "1a", 0.8361, 0.3378, 0.2803], ["Sn", "1a", 0.336, 0.3304, 0.5013], ["Sn", "1a", 0.6684, 0.6657, 0.0026], ["V", "1a", 0.1768, 0.658, 0.7817], ["V", "1a", 0.6589, 0.1723, 0.7759], ["V", "1a", 0.8333, 0.8269, 0.2762], ["O", "1a", 0.0422, 0.4808, 0.6559], ["O", "1a", 0.163, 0.6782, 0.3952], ["O", "1a", 0.164, 0.1561, 0.3954], ["O", "1a", 0.3218, 0.8381, 0.8957], ["O", "1a", 0.359, 0.3164, 0.8888], ["O", "1a", 0.4907, 0.0319, 0.6572], ["O", "1a", 0.5003, 0.4729, 0.653], ["O", "1a", 0.523, 0.5181, 0.1584], ["O", "1a", 0.5272, 0.9661, 0.1571], ["O", "1a", 0.6823, 0.6744, 0.3858], ["O", "1a", 0.6846, 0.1551, 0.3942], ["O", "1a", 0.8404, 0.3211, 0.8953], ["O", "1a", 0.8407, 0.8394, 0.8942], ["O", "1a", 0.9722, 0.5221, 0.1562], ["O", "1a", 0.989, 0.0085, 0.6875], ["O", "1a", 0.9985, 0.9927, 0.1871]]}}, "values": {"formation_energy_eV_per_atom": -2.344, "energy_above_hull_meV_per_atom": 10, "band_gap_eV": 0.89, "gap_is_direct": false, "least_direct_gap_eV": 0.9, "density_g_per_cm3": 4.81, "volume_Å3_per_atom": 10.24, "magnetic_order": "antiferromagnetic", "kind_of_order_is_decided_in_this_method": true, "net_moment_μB_per_formula_unit": 0.0, "formation_energy_with_spin_orbit_eV_per_atom": -2.342, "band_gap_with_spin_orbit_eV": 0.88, "dimensions_of_bonding": 3, "is_polar": true, "nearest_neighbours_Å": {"Li–O": 1.8, "V–O": 1.85, "Cr–O": 1.96, "Sn–O": 2.03}, "neighbours": {"Li1 and Li2": "4 O at 1.80 to 1.94 Å [LiO₄, with angles of 92 to 124°]", "Li3 and Li4": "4 O at 1.93 to 2.05 Å [LiO₄ tetrahedron, angles 103 to 113°]", "Cr1, Cr2 and Cr3": "6 O at 1.96 to 2.02 Å [CrO₆ octahedron, angles 80 to 99°]", "Sn1 and Sn2": "6 O at 2.03 to 2.15 Å [SnO₆ octahedron, angles 75 to 98°]", "V1": "6 O at 1.97 to 2.05 Å [VO₆ octahedron, angles 79 to 98°]", "V2 and V3": "6 O at 1.85 to 2.09 Å [VO₆ octahedron, uneven bonds, angles 80 to 98°]", "O1, O2, O4, O6, O9, O11, O12 and O14": "1 Li at 1.90 to 1.95 Å, 1 Cr at 1.98 to 2.02 Å, 1 V at 1.94 to 2.05 Å and 1 Sn at 2.03 to 2.14 Å", "O3 and O8": "1 Li at 1.92 to 1.93 Å, 2 Cr at 1.99 to 2.00 Å and 1 Sn at 2.04 to 2.10 Å", "O5": "2 V at 1.85 and 2.05 Å, 1 Cr at 2.00 Å and 1 Li at 2.02 Å", "O7 and O13": "2 V at 1.94 to 2.09 Å, 1 Li at 1.94 Å and 1 Sn at 2.05 to 2.15 Å", "O10": "1 V at 1.87 Å, 2 Cr at 2.00 Å and 1 Li at 2.05 Å", "O15": "1 Li at 1.80 Å, 2 V at 1.88 and 2.02 Å and 1 Cr at 1.96 Å", "O16": "1 Li at 1.80 Å, 1 V at 1.87 Å and 2 Cr at 1.98 and 1.99 Å"}, "shortest_distances_of_other_pairs_Å": {"Li–Cr": 2.73, "Li–V": 2.73, "V–V": 2.81, "Cr–V": 2.84, "Cr–Cr": 2.87, "Sn–V": 3.12, "Cr–Sn": 3.14, "Li–Sn": 3.37, "Li–Li": 3.45}, "lowest_mixture_of_other_formulas": [{"formula": "Li3VO4", "space_group": "Pmn2_1", "share_of_atoms": 0.286, "formation_energy_eV_per_atom": -2.5, "structure_is_from": "the Materials Project"}, {"formula": "SnO2", "space_group": "P4_2/mnm", "share_of_atoms": 0.214, "formation_energy_eV_per_atom": -1.968, "structure_is_from": "the Materials Project"}, {"formula": "Cr2O3", "space_group": "R-3c", "share_of_atoms": 0.179, "formation_energy_eV_per_atom": -2.375, "structure_is_from": "the Materials Project"}, {"formula": "V2O3", "space_group": "C2/c", "share_of_atoms": 0.179, "formation_energy_eV_per_atom": -2.517, "structure_is_from": "the Materials Project"}, {"formula": "LiCrO2", "space_group": "R-3m", "share_of_atoms": 0.143, "formation_energy_eV_per_atom": -2.41, "structure_is_from": "the Materials Project"}], "energy_above_that_mixture_meV_per_atom": 10}, "notes_on_the_results": {"notes": ["Through its 4 O, each Li shares edges with 0 to 2 Cr and 0 to 2 V, and corners with 1 to 5 Cr, 3 Sn and 1 to 5 V. Through its 6 O, Cr1 shares edges with 1 Li, 1 Sn and 4 V, and corners with 4 Li and 2 Sn. Through their 6 O, Cr2 and Cr3 each share edges with 1 Li, 2 Cr, 1 Sn and 2 V, and corners with 4 Li and 2 Sn. Through its 6 O, Sn1 shares edges with 1 Cr and 2 V, and corners with 6 Li, 4 Cr and 2 V. Through its 6 O, Sn2 shares edges with 2 Cr and 1 V, and corners with 6 Li, 2 Cr and 4 V. Through their 6 O, V1 and V2 each share edges with 1 Li, 2 Cr, 1 Sn and 2 V, and corners with 4 Li and 2 Sn. Through its 6 O, V3 shares edges with 1 Li, 4 Cr and 1 Sn, and corners with 4 Li and 2 Sn.", "The formation energy is relative to bcc Li, Cr's fitted energy, grey Sn, V's fitted energy and O₂'s fitted energy.", "Occupations of the d shells' natural orbitals, out of 1 for each spin, with U = 1 eV on Cr and 1 eV on V: Cr1, majority 0.98 × 3, 0.31 × 2 and minority 0.24 × 2, 0.10, 0.09 × 2; Cr2, majority 0.98 × 3, 0.31, 0.30 and minority 0.25, 0.24, 0.09 × 3; Cr3, majority 0.98 × 3, 0.31, 0.30 and minority 0.25, 0.24, 0.09 × 2, 0.08; V1, majority 0.97, 0.88, 0.30, 0.24, 0.15 and minority 0.24, 0.22, 0.11, 0.08 × 2. Other sites are left out.", "The electrons with a U may settle in several states, and this is the lowest that a search found in this cell."]}, "run_times": {"relaxation_and_ground_state": ["The learned potential PET-OMat, first guess at the structure, which DFT may not use (28 atoms): 14 s on 4 vCPUs (Intel Xeon).", "r²SCAN+U single point, 98 runs: from 8 s (56 atoms, 8 k-points, spin-polarised, light settings) to 7.2 min (56 atoms, 84 k-points, spin-polarised) on 16 vCPUs, summing to 1.9 h.", "r²SCAN+U search for the lowest filling of the orbitals (28 atoms, 12 k-points, spin-polarised, light settings): 9.9 min on 4 vCPUs (Intel Xeon).", "r²SCAN+U search for the lowest filling of the orbitals (56 atoms, 6 k-points, spin-polarised, light settings): 55 s on 16 vCPUs (Intel Xeon).", "r²SCAN+U relaxation, 7 runs (spin-polarised): from 2.1 min (28 atoms, 168 k-points, 2 steps) to 7.2 min (56 atoms, 40 k-points, 8 steps) on 16 vCPUs (Intel Xeon), summing to 26 min.", "r²SCAN+U single point with band energies, 3 runs (56 atoms, spin-polarised): from 42 s (24 k-points, bands at 11 k-points) to 7.3 min (84 k-points, bands at 101 k-points) on 16 vCPUs, summing to 11 min.", "r²SCAN+U+SOC single point with band energies (56 atoms, 24 k-points, bands at 11 k-points): 8.1 min on 16 vCPUs (Intel Xeon).", "Together these used 44 vCPU-hours."]}}